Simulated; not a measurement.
{"formula": "NbFeRuGa", "space_group": "F-43m", "property": "effective masses", "method": {"name": "r²SCAN without spin–orbit coupling or phonons, as the bare bands' conductivity masses, averaged over each edge's carriers at 300 K", "program": "The DFT code and BoltzTraP2 26.3.1", "known_error": "We have no test on magnets, whose masses depend strongly on the functional."}, "notes": ["The distance to the next band is the least at one k-point, among the states within 0.1 eV of the edge.", "The masses are averaged over magnetic domains.", "The moments are held in their order, which a real crystal may have lost at 300 K. Another order, even of nearly the same energy, can halve or double a heavy mass.", "The remaining notes are on the crystal's structure and ground state.", "r²SCAN puts the magnetic metals Cr, Fe and Co too low in energy beside many of their compounds, so one that has been made can seem unstable, most of all where that element is among its competing phases.", "r²SCAN can choose the wrong magnetic order, or give one to a crystal that really has none."], "caution": "Some of these results are doubtful; see the notes after them.", "values": {"electron_mass_mₑ": 0.57, "electron_density_of_states_mass_mₑ": 1.1, "effective_density_of_conduction_states_at_300_K_per_cm3": 2.7e+19, "distance_to_the_next_conduction_band_of_its_spin_eV": 0.05, "hole_mass_mₑ": 0.37, "hole_density_of_states_mass_mₑ": 0.66, "effective_density_of_valence_states_at_300_K_per_cm3": 1.4e+19, "distance_to_the_next_valence_band_of_its_spin_eV": 0.0}, "structure": {"cell": {"a": 6.042}, "sites": [["Nb", "4a", 0, 0, 0], ["Fe", "4c", 0.25, 0.25, 0.25], ["Ru", "4d", 0.75, 0.75, 0.75], ["Ga", "4b", 0.5, 0.5, 0.5]], "relaxed_in": "r²SCAN", "starting_structure": "a calculated one from the Open Quantum Materials Database"}, "ground_state": {"method": "r²SCAN", "program": "dft", "energy_above_hull_meV_per_atom": 98, "magnetic_order": "antiferromagnetic"}, "notes_on_the_results": {"notes": ["HSE06 leaves no gap, so the real crystal may be a semimetal without these band edges.", "The magnetic cell is twice as large as the crystal's primitive cell. That folds the bands, so the next band can be the same one, brought from another wavevector.", "The remaining notes are on the crystal's structure and ground state.", "Calculated moments can open a gap as narrow as this crystal's in one that is really a metal, as r²SCAN's do in TaSe₂, though a real gap may also be wider."]}, "run_times": {"this_property": ["r²SCAN single point with band energies (8 atoms, 432 k-points, bands at 58 k-points, spin-polarised): 39 s on 4 vCPUs (AMD EPYC).", "r²SCAN single point with band energies, 5 runs (8 atoms, 432 k-points, spin-polarised): from 13 s (bands at 255 k-points) to 27 s (bands at 320 k-points) on 16 vCPUs (AMD EPYC), summing to 1.8 min.", "BoltzTraP2, band interpolation and Boltzmann transport (8 atoms, 12 bands, 820 irreducible k-points): 51 s on 4 vCPUs (Intel Xeon).", "Together these used 35 vCPU-minutes."]}}